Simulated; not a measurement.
{"formula": "La2IrPt3Al4", "space_group": "P-4m2", "property": "phonon-limited electrical resistivity", "method": {"name": "Harmonic phonons and their coupling to the electrons by linear response in r²SCAN, without spin–orbit coupling, and then the Boltzmann equation, whose result our own script scales to the converged plasma energy", "program": "dft", "known_error": "In our tests it gave 0.35 to 1.6 times the measured resistivities of 37 compounds, and typically 0.85 times."}, "notes": ["The mesh of phonons stands for a supercell 12 Å wide. The electrons' smearing of 0.4 eV, with which the phonons were calculated, can hide a weak charge-density wave. For the sums over the Fermi surface, the phonons and their coupling were interpolated onto a much denser mesh.", "The resistivity that is given without an axis is the inverse of the conductivity's mean over directions, the mean free path is a mean too, and the plasma energy a root mean square.", "Spin–orbit coupling is left out, which may matter with Ir and Pt.", "In our tests on 20 superconductors, λ in r²SCAN was typically 1.5 times the value inferred from experiment."], "caution": "Some of these results are doubtful; see the notes after them.", "values": {"resistivity_300K_microohm_cm": 52, "resistivity_by_axis_300K_microohm_cm": {"a": 42, "c": 92}, "resistivity_rise_300K_percent_per_K": 0.36, "resistivity_77K_microohm_cm": 9.9, "resistivity_of_8nm_wire_along_best_of_three_axes_300K_microohm_cm": 55, "current_weighted_mean_free_path_300K_nm": 3.2, "drude_lifetime_300K_fs": 6.1, "electronic_thermal_conductivity_by_wiedemann_franz_300K_W_per_m_K": 14, "plasma_energy_eV": 3.9, "plasma_energy_by_axis_eV": {"a": 4.4, "c": 2.9}, "root_mean_square_fermi_speed_1e6_m_per_s": 0.41, "states_of_both_spins_at_fermi_level_per_eV_per_atom": 0.67, "electron_phonon_coupling_lambda": 0.67, "transport_electron_phonon_coupling": 0.7, "phonon_energy_below_which_half_of_the_transport_coupling_lies_meV": 10, "phonon_energy_below_which_half_of_the_resistivity_at_77K_lies_meV": 9.2}, "structure": {"cell": {"a": 4.295, "c": 10.428}, "sites": [["La", "2g", 0, 0.5, 0.2474], ["Ir", "1a", 0, 0, 0], ["Pt", "1b", 0.5, 0.5, 0], ["Pt", "2g", 0, 0.5, 0.6332], ["Al", "1c", 0.5, 0.5, 0.5], ["Al", "1d", 0, 0, 0.5], ["Al", "2g", 0, 0.5, 0.8767]], "relaxed_in": "r²SCAN", "starting_structure": "a calculated one from the Alexandria database"}, "ground_state": {"method": "r²SCAN", "program": "dft", "energy_above_hull_meV_per_atom": 9, "magnetic_order": "none"}, "notes_on_the_results": {"notes": ["In μΩ cm, the resistivity is 1207 times the transport coupling, λ_tr, over the square of the plasma energy in eV, times 0.97 for how fully 300 K excites the phonons, and times 0.98 for the rest: the current favours the states that scatter least, and the bands change within kT of the Fermi level. The rise with temperature and the value at 77 K are by Ziman's formula, which at 77 K lay 10 to 80% above the full Boltzmann equation in our tests.", "The wire is a square one along a, the best of three directions at right angles, whose walls scatter every electron diffusely. Wires in other directions may differ: in our two tests on cubic metals, they gave up to 7% more in NiAl, and about twice as much in ReO₃.", "The mean free path isn't scaled to the converged plasma energy, and its convergence with the mesh for the Fermi surface wasn't checked. With an eighth of the points on the mesh for the Fermi surface, the resistivity comes out within 1%, and the wire's differs by under 1%. The full mesh's density of states is within 3% of the converged one. The phonons' own mesh wasn't refined. At q = (0, 0, 0.5), q = (0.5, 0, 0.5) and q = (0.5, 0.5, 0.5) in the reciprocal axes of the cell that is given, where a distortion would double the primitive cell, the phonons are merely interpolated, so an instability there could be missed."]}, "run_times": {"this_property": ["r²SCAN single point, 2 runs (10 atoms): 11 s (64 k-points) and 35 s (486 k-points) on 4 vCPUs (Intel Xeon).", "r²SCAN relaxation (10 atoms, 196 k-points, 6 steps): 41 s on 4 vCPUs (Intel Xeon).", "r²SCAN DFPT electron–phonon coupling with its ground state, Boltzmann resistivity and Eliashberg equations (10 atoms, 216 k-points, 8-point q-mesh, 4,096-point fine k- and q-mesh): 31 min on 60 vCPUs (Intel Xeon).", "Together these used 31 vCPU-hours."]}}